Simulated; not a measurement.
{"formula": "Cr5Si3", "space_group": "I4/mcm", "property": "relaxed structure and ground state", "method": {"name": "revPBE+D3", "program": "dft", "in_general": "The crystal is relaxed with density functional theory in a plane-wave PAW code, using revPBE+D3, with spin. That is revPBE, a GGA functional, with the D3(BJ) correction for dispersion forces. DFT starts from a learned potential's guess (PET-MAD or PET-OMat) where that lies near the starting structure, and from the starting structure too where the guess goes far. A few collinear magnetic orders are tried wherever a moment survives, and the relaxation keeps the starting symmetry unless such an order lowers it. All this is at 0 K, for perfectly ordered crystals, without zero-point energy, spin–orbit coupling or a Hubbard U."}, "structure": {"cell": {"a": 8.935, "c": 4.499}, "sites": [["Cr", "4b", 0, 0.5, 0.25], ["Cr", "16k", 0.0756, 0.2279, 0], ["Si", "4a", 0, 0, 0.25], ["Si", "8h", 0.1682, 0.6682, 0]], "relaxed_in": "revPBE+D3", "starting_structure": "a measured one from the Crystallography Open Database", "before_relaxation": {"space_group": "I4/mcm", "cell": {"a": 9.17, "c": 4.636}, "sites": [["Cr", "4b", 0, 0.5, 0.25], ["Cr", "16k", 0.075, 0.224, 0], ["Si", "4a", 0, 0, 0.25], ["Si", "8h", 0.165, 0.665, 0]]}}, "values": {"volume_Å3_per_atom": 11.22, "density_g_per_cm3": 6.37, "formation_energy_eV_per_atom": -0.45, "band_gap_eV": 0.0, "magnetic_order": "none"}, "measured": ["Measured at an unlisted temperature: a = 9.170 Å and c = 4.636 Å (Dauben et al., Journal of Physical Chemistry 60, 443, 1956; COD 1527284). The relaxed volume is 7.9% smaller. In the measured cell, the relaxed fractional coordinates put every atom within 0.05 Å of its measured place."], "notes_on_the_results": {"notes": ["Relaxed Cr₅Si₃: space group I4/mcm, 16 atoms in the primitive cell, 11.22 Å³ per atom, 6.37 g/cm³", "Neighbours: Cr1 has 10 Cr (2 at 2.25 and 8 at 2.76 Å) and 4 Si at 2.40 Å. Cr2 has 6 Si at 2.35 to 2.57 Å and 9 Cr at 2.48 to 3.03 Å. Si1 has 2 Si at 2.25 Å and 8 Cr at 2.42 Å. Si2 has 10 Cr at 2.35 to 2.57 Å.", "Formation energy: −0.450 eV per atom, from antiferromagnetic bcc Cr (space group Im-3m) and Si (space group Fd-3m).", "Magnetism: no moments. No lower state came from starting with parallel or opposed spins. The first, coarse run had moments, which died in the relaxation.", "Band gap (revPBE+D3): none, so it is a metal. The density of states at the Fermi level, averaged over about 0.1 eV, is 0.83 per eV per atom."]}, "run_times": {"this_calculation": ["revPBE+D3 single point, 25 runs: from 8 s (16 atoms, 180 k-points, light settings) to 2.5 min (32 atoms, 90 k-points, spin-polarised, light settings) on 4 vCPUs, summing to 17 min.", "revPBE+D3 single point (32 atoms, 90 k-points, spin-polarised, light settings): 14 s on 16 vCPUs (AMD EPYC).", "revPBE+D3 relaxation, 6 runs (16 atoms, spin-polarised): from 11 s (192 k-points, 6 steps) to 40 s (180 k-points, 8 steps) on 16 vCPUs, summing to 2.6 min.", "revPBE+D3 single point (16 atoms, 160 k-points, spin-polarised, light settings): 1.8 min on 4 vCPUs (AMD EPYC).", "revPBE+D3 single point (16 atoms, 160 k-points, spin-polarised, light settings): 62 s on 16 vCPUs (AMD EPYC).", "revPBE+D3 single point with band energies (16 atoms, 320 k-points, bands at 140 k-points): 25 s on 16 vCPUs (Intel Xeon).", "s-dftd3, D3 dispersion energies at several volumes (16 atoms): 1 s on 4 vCPUs (AMD EPYC).", "Together these used 2.4 vCPU-hours."]}}